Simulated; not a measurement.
{"step": "cyclo[CH(O)CHCHCHCH]* → (Cp)* + O*", "abbreviations": {"Cp": "cyclopentadienyl, C5H5"}, "face": "Cu(111)", "about": "Part of a network of reactions for the thermal atomic layer deposition of Cu on itself. The slab was cut from the crystal at rev-vdW-DF2's lattice (a = 3.608 Å), and is 6.2 Å thick, with its lowest 50% of atoms held. In rev-vdW-DF2's tests of this slab with Cl, CO and an adatom, a finer k-mesh than the energies' moved an energy of adsorption by up to 0.02 eV (1.4%), a wider cell (where the site was the same) by 0.03 eV (2.2%), and more held layers by 0.04 eV (3.0%), where the percentages are of those energies' mean size.", "method": "Plane-wave PAW DFT in our DFT code. rev-vdW-DF2 made the structures and vibrations, from starts that learned potentials proposed, and r²SCAN+rVV10, optB88-vdW and RPBE are single points on those structures. optB88-vdW is close kin to rev-vdW-DF2, so their agreement shows little, and RPBE has no dispersion, so it binds large fragments too weakly. A star marks what is adsorbed. Each fragment is alone in its cell on a clean face, where a film that grows is crowded and rough. Energies are electronic, with no zero-point energy unless they say so. The slab is Cu64, with its lowest 32 atoms held, in a cell of 0.90 nm² by 22.5 Å, with a dipole correction. Its k-mesh is 2×2 shifted for structures and 4×4 shifted for energies, which are extrapolated from a Gaussian smearing of 0.2 eV. Each energy had a search for lower electronic states. rev-vdW-DF2's also tested for a magnet, and the other methods have spin only where it found one. Wavenumbers are with the slab held still, so by the reduced mass the stretch of a bond to one of its atoms is too low, by up to about half where that atom is much the lighter. Reactants and products are each at their lowest found, and apart, from runs that aren't among those timed here. Atoms count as bonded within 1.22 times the sum of their covalent radii plus 0.1 Å, and hollows of different stacking aren't told apart.", "search": "The learned potential PET-MAD began 18 scans and 40 guesses with the bonds half made, and refined the lowest, which it also tried at 24 other places. Another learned potential climbed from 32 copies of the lowest tops. DFT tried 3 of the lowest paths, and a lower one may exist. Moves between sites and conformers are taken to be faster than the step. One calculator jumped between all these structures, which is the likely cause of any warning on its trajectory's energy.", "known_errors": ["Against 15 barriers of small molecules on Ru, Rh, Ir and NiAl, derived from measurements (three are those of functionals that match molecular beams, one of them RPBE), the mean absolute error was 0.41 eV (46% of the mean size) in rev-vdW-DF2, 0.50 (55%) in r²SCAN+rVV10, 0.35 (39%) in optB88-vdW and 0.16 (18%) in RPBE. On average rev-vdW-DF2 put the 7 from the gas 0.56 eV (77%) too low, the 5 splittings on the surface 0.29 eV (31%) too low and the 3 recombinations 0.28 eV (22%) too high. In rev-vdW-DF2, 29 differences between them of over 0.2 eV (0.87 on average) were 58% off, and 86% had the right sign. So rev-vdW-DF2 missed our pass mark (0.2 eV and 25%, with differences under 50% off and 85% right in sign). RPBE met it. Trends between faces are barely tested. No measured case had a halogen, a precursor or a large ligand, or was on Mo or a silicide.", "A random 162 steps were searched again on PET-MAD alone, about three times as hard and from another seed. In rev-vdW-DF2 its top was over 0.1 eV lower (about 14% of a typical barrier) in 24, and that much higher in 11. Only 10 of the lower ones were converged saddles that lead to the products, and those were at most 0.5 eV lower.", "As a test of the program alone, VASP made r²SCAN+rVV10 single points on the same structures for 1099 steps of smaller fragments without spin. Its barriers differed from our DFT code's by a mean 0.004 eV (0.6% of their mean size), and by at most 0.03."], "outcome": "The top is a saddle that was converged on DFT's forces, with a negative curvature along its mode. DFT relaxations from its two sides gave the structures before and after it. Those could stop at 0.05 eV/Å, so either may be a shelf and no true minimum.", "top_above_the_reactants_eV": {"rev-vdW-DF2": 0.42, "r²SCAN+rVV10": 0.52, "optB88-vdW": 0.35, "RPBE": 0.35, "range": "0.17 eV, 41% of their mean size (0.17 eV without RPBE)"}, "reaction_energy_eV": {"rev-vdW-DF2": -0.62, "r²SCAN+rVV10": -0.79, "optB88-vdW": -0.63, "RPBE": -0.6, "range": "0.19 eV, 29% of their mean size (0.17 eV without RPBE)", "signs": "agree"}, "rates": {"about": "By transition-state theory, at kT/h over the highest in free energy of the top and the two sides, with no tunnelling, diffusion or count of equivalent paths. Where two fragments meet, a constant is per site, and is to be multiplied by both coverages. The adsorbate's atoms vibrate harmonically on a rigid slab, with imaginary modes and those under 50 cm⁻¹ raised to that, which understates the entropy of what is loosely bound.", "°C": [200, 300, 400], "forward": {"rev-vdW-DF2_zero_point_change_to_the_top_eV": -0.04, "rev-vdW-DF2_prefactor_over_the_top_at_300_°C_per_s": "1.7e+13", "log10_rate_constant_per_s": {"rev-vdW-DF2": [9.1, 9.9, 10.4], "r²SCAN+rVV10": [8.0, 9.0, 9.7], "optB88-vdW": [9.8, 10.5, 11.0], "RPBE": [9.9, 10.5, 11.0], "range": [1.9, 1.5, 1.3], "range_without_RPBE": [1.8, 1.5, 1.3]}}, "backward": {"rev-vdW-DF2_zero_point_change_to_the_top_eV": -0.02, "rev-vdW-DF2_prefactor_over_the_top_at_300_°C_per_s": "4.9e+12", "log10_rate_constant_per_s": {"rev-vdW-DF2": [1.7, 3.7, 5.1], "r²SCAN+rVV10": [-1.1, 1.4, 3.1], "optB88-vdW": [2.4, 4.2, 5.5], "RPBE": [2.7, 4.5, 5.7], "range": [3.8, 3.1, 2.6], "range_without_RPBE": [3.5, 2.8, 2.4]}}}, "in_rev-vdW-DF2": {"apart": {"cyclo[CH(O)CHCHCHCH]*": "O to 2 Cu; C to 1 Cu (×3)", "(Cp)*": "C to 1 Cu (×3)", "O*": "O to 3 Cu"}, "along_the_path": {"before": {"eV_against_the_top_on_the_structures_mesh": -0.4, "parting_O1–C2_Å": 1.44, "bonded": "O to 3 Cu; C to 1 Cu"}, "top": {"eV_against_the_top_on_the_structures_mesh": 0.0, "parting_O1–C2_Å": 1.87, "bonded": "O to 3 Cu; C to 1 Cu"}, "after": {"eV_against_the_top_on_the_structures_mesh": -1.1, "parting_O1–C2_Å": 3.18, "bonded": "O to 3 Cu; C to 1 Cu (×3)"}}, "at_the_top": {"bonds_to_the_slab_Å": {"O1–Cu(s)": [1.95, 1.96, 1.99], "C6–Cu(s)": [2.24]}, "own_bonds_Å": {"C2–C4": 1.46, "C4–C6": 1.4, "C6–C8": 1.47, "C2–C10": 1.45, "C8–C10": 1.39}, "bader_charge_e": -0.85, "bader_charges_e": {"O1": -0.91, "C2": 0.13, "C4": -0.09, "C6": -0.13, "C8": -0.11, "C10": -0.04}, "work_function_eV": {"clean": 5.02, "with_it": 4.37}, "d_band_centre_of_the_bonded_atoms_when_clean_eV": -2.44, "largest_move_of_a_slab_atom_Å": 0.19, "wavenumbers_cm-1": "436i 60 74 87 153 207 261 347 352 548 570 681 730 772 787 813 826 937 961 986 1013 1043 1075 1235 1283 1320 1376 1434 3078 3093 3097 3122 3128", "structure_Å": "O1 0.00 0.00 1.22; C2 -0.74 -0.75 2.76; H3 -0.32 0.03 3.40; C4 -2.17 -0.83 2.50; H5 -2.88 -0.01 2.65; C6 -2.51 -2.17 2.27; H7 -3.52 -2.59 2.35; C8 -1.28 -2.97 2.43; H9 -1.26 -4.06 2.51; C10 -0.25 -2.11 2.78; H11 0.78 -2.40 3.00; Cu(s) 0.13 -1.46 -0.07; Cu(s) -1.26 0.90 0.02; Cu(s) 1.41 0.86 0.10; Cu(s) -2.52 -1.38 0.18"}}, "run_times": ["a search for a fragment's poses with the learned potential PET-MAD (75 atoms): 860 s on 16 vCPUs (Intel Xeon).", "a search for a step's saddles with the learned potential PET-MAD (75 atoms): 821 s on 16 vCPUs (Intel Xeon).", "rev-vdW-DF2 search for a saddle and its ends in our DFT code, with the learned potential PET-MAD choosing the steps (75 atoms): 2,201 s on 16 vCPUs (Intel Xeon).", "rev-vdW-DF2 relaxation of a slab in our DFT code (64 atoms): 33 s on 16 vCPUs (AMD EPYC).", "rev-vdW-DF2 single point on a slab in our DFT code, with a search for lower electronic states, 3 runs (64 to 75 atoms): 61 to 845 s each on 16 vCPUs (AMD EPYC, Intel Xeon).", "r²SCAN+rVV10 single point on a slab in our DFT code, with a search for lower electronic states, 2 runs (64 to 75 atoms): 156 to 465 s each on 16 vCPUs (AMD EPYC, Intel Xeon).", "optB88-vdW single point on a slab in our DFT code, with a search for lower electronic states, 2 runs (64 to 75 atoms): 51 to 182 s each on 16 vCPUs (AMD EPYC, Intel Xeon).", "RPBE single point on a slab in our DFT code, with a search for lower electronic states, 2 runs (64 to 75 atoms): 42 to 73 s each on 16 vCPUs (AMD EPYC).", "searches for saddles and their ends with a learned potential, and not DFT (75 atoms): 15 s on one shared H100.", "rev-vdW-DF2 force constants of an adsorbate by finite differences in our DFT code, 2 runs (75 atoms): 651 to 769 s each on 16 vCPUs (AMD EPYC, Intel Xeon)."]}